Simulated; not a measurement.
{"title": "Selective deposition: HfCl₄ [hafnium tetrachloride] on a layer of the inhibitor HCOOH [formic acid] on bare Cu(111)", "layer": {"each_molecule_binds_by": "HCOOH → CHO₂* + ½ H₂", "molecules_in_the_full_cell": 10, "molecules_per_nm2": 6.7, "note": "The layer is taken as given here, whether or not it would form and last at a process's temperature."}, "notation": "A star marks what is bound to the surface, and an inhibitor's group is written as its formula in square brackets.", "series": [{"series": "Selective deposition: HfCl₄ [hafnium tetrachloride] on a layer of HCOOH [formic acid] on each surface", "what_changes": "the surface"}, {"series": "Selective deposition: each precursor on a layer of HCOOH [formic acid] on bare Cu(111)", "what_changes": "the precursor"}, {"series": "Selective deposition: HfCl₄ [hafnium tetrachloride] on a layer of each inhibitor on bare Cu(111)", "what_changes": "the inhibitor"}], "method": {"slab": "The slab was cut from the bulk crystal, with 4 atomic layers. The lowest 2 are held at the bulk's places. Its pattern was then repeated in a wider cell. Learned potentials proposed the layer's packing. For this record DFT relaxed all but the 54 held atoms of the slab's 148 (Cu₁₀₈C₁₀H₁₀O₂₀), in a periodic cell of 13.08 by 13.08 Å at 120° (1.48 nm²) that is 27.5 Å high. Those atoms and that height are the full layer's.", "dft": "Plane-wave PAW DFT, with a cutoff of 540 eV (around which the plane waves fade out), a 2×2 mesh of k-points shifted from Γ by 0.5 and 0.5 of a step, Gaussian smearing of 0.2 eV and a dipole correction. Each gas is one molecule in a box, at the same cutoff. Structures were converged on r²SCAN+rVV10's own forces, to 0.05 eV/Å, or at worst 0.1, unless a doubt says otherwise, by our optimiser, in which a learned potential only chooses the next point. Each energy is then a single point with a search for lower electronic states, magnetic ones included. The values in optB88-vdW and rev-vdW-DF2 are such single points on r²SCAN+rVV10's structures, and not those methods' own minima or saddles.", "search": "The structures were proposed by the potential PET-MAD (PET-MAD-S 1.6, learned from r²SCAN without spin), with D3(BJ) added. For binding, the whole precursor was dropped on the layer from up to 32 starts, and the lowest were briefly annealed with the layer. A reaction's own start counts as bound too, unless the potential's way in to it has a hump that would hinder it. A lower start behind such a hump is noted, or listed as a reaction if it binds by over 1.8 eV. Each search's energies count from the lowest, in DFT, of a few forms of the layer alone, among them any lower one that it had itself made. These reactions were searched, unless a note says otherwise: the sort that is fastest on the clean face and up to two others, at the roomiest places that the layer leaves, and the likeliest of a few sorts of attack on the inhibitor. For each, the precursor was lowered into the layer from up to 32 starts, held with its bonds half made, and annealed. The lowest structures were climbed to saddles, or scanned along those bonds. Where the top was low, the precursor was also drawn back out by stages, to look for a higher point on its way in. DFT then converged the best path's top and its products, but didn't follow the path between them. A saddle has a negative curvature in DFT along the reacting bonds, and may have soft unstable motions besides. Where none was reached, the top is a structure that springs held, without the springs' energy, which can lie above or below the true saddle. Where the way in has a top too, the values are for the one whose free energy at 500 K is estimated to be higher, and each rate takes whichever is higher by its own method and temperature. A second learned potential also annealed some of the best structures, and its structure is used where DFT found that clearly lower. A lower pose or path, or another reaction altogether, may exist.", "warnings": "The optimiser's points go through the program's interface for dynamics, which can warn of a trajectory's energy whenever the search jumps to an unrelated structure. A real change of electronic state at a given structure shows against its single point, and is then listed as a doubt.", "states": "All of these are r²SCAN+rVV10's, unless a key names another method. An atom's number is its place in the cell, and a bonded neighbour is any atom within about 1.3 times the sum of the covalent radii, which at a saddle can be a mere contact. Energies count from the surface before the step, with any arriving gas far away. The dipole is the whole cell's, and is positive where its positive end is on top. The room above a site is the mean distance to the inhibitors' nearest heavy atom from points 1.5, 3 and 4.5 Å above it, each counted up to 6 Å. Positions are those of the precursor and the atoms that hold it, with the vacuum along +z.", "rates": "Rates are by transition-state theory, from each named method's energies on r²SCAN+rVV10's structures, with a value for each temperature. The spread is the range of the methods' logarithms. rev-vdW-DF2 and optB88-vdW are close kin, so their agreement shows little. Gases are ideal, with their translation, rigid rotation, symmetry number and spin. Estimated vibrations come from a rule of ours, which turns a gas's rigid motions into soft vibrations and is fitted to calculated ones, so their prefactors are only typical ones. On 919 calculated states, most of them outside that fit, it misses the free energy's thermal part by 12% on average (about 13-fold in a rate at 280 °C), and by far more with bulky ligands, so it's shifted to match a like calculated state where there is one. Every site is taken to cover 0.2 nm², to match the calculated one, to ignore its neighbours and to trap each molecule that strikes it while it's empty. Desorption follows from that by detailed balance. “At once” marks a constant over kT/h, about 10¹³ s⁻¹, where this theory fails and no spread is given. A reaction's rate is how fast an unreacted site is converted for good, if that were its only reaction. A product can fall back until its by-product leaves, or until a further step uses it up, which is assumed to take a second. Only the time that a site spends unreacted is counted, so a rate can exceed that step's. The rate includes the wait for a molecule, so it can't exceed the collisions, and methods that all reach that limit may still differ on the barrier. Tunnelling, other conformers and a weakly bound molecule's free gliding are left out, so the spread isn't the whole error. These are single steps on an ideal face, and not rates of growth."}, "known_errors": ["This method's transition states missed our check against measurements: r²SCAN+rVV10 put 18 of 19, mostly of small molecules on silicon and metals, lower against the gas than experiments do, and was off by 0.38 eV on average (76% of their mean size, or 3.7 decades in a rate at 250 °C), and rev-vdW-DF2 by 0.30 eV (59%). A second check judged r²SCAN+rVV10's mean errors by pass marks that we fixed beforehand. Its measurements are mostly of small molecules, and its desorptions mostly of weakly bound ones, near 200 K. The 55 free-energy barriers to desorption from metals were 22% off, mostly too high, which passes, but is no better than guessing one value for all (rev-vdW-DF2 was 30% off, mostly too low, and misses). Without Au and Ag r²SCAN+rVV10's error is 32%, which would miss. The 31 on bare oxides and graphite were 18% off, which passes (rev-vdW-DF2 was 29% off, and misses). The 20 prefactors of desorption were 1.5 decades off, mostly too high, which only just passes, but is no better than guessing one value for all. The 16 free-energy barriers to a first reaction on metals were 26% off, mostly too low, which misses (rev-vdW-DF2 was 26% off, mostly too low, and misses). The 14 free-energy barriers to a layer's decomposition on metals were 51% off, mostly too high, which misses, and is no better than guessing one value for all (rev-vdW-DF2 was 50% off, and misses). The worst was four times too high, in a perfect layer that left its fragments no free site, and 3 more layers gave no value. The 10 chances that a precursor reacts at a collision were 4.2 decades off, too high in 8, which misses, and is no better than guessing one value for all (rev-vdW-DF2 was 4.0 decades off, too high in 8, and misses). About half of those references are our estimates from the dose that saturates a face, whereas the calculation is for its best site. The 12 chances that H₂ or CH₄ reacts at a collision with a metal were 1.6 decades off, too high in 12, which passes (rev-vdW-DF2 was 1.0 decades off, too high in 10, and passes). The 43 full layers' densities were 27% off, which misses. On metals the outcome was right for 42 of 43 molecules that react on heating, and 18 of 27 that leave whole, which misses. Another 5 of its slowest cases hadn't ended. No rate was checked for a precursor of Mo, Ru or Hf, on a native oxide, or for any precursor on a layer.", "The layer is one packing in a small periodic cell, on an ideal slab, and a missing molecule repeats in every cell. A real layer has a range of gaps, and boundaries and dirt, and can spread aside to make room. A co-reactant can also change it, as by hydrolysing a silane's remaining ligands. So these numbers don't say whether a real film grows. No barrier in a layer has been checked against a measurement.", "Forty cases on layers were searched again, from another seed and with twice the effort. In r²SCAN+rVV10, 76 bound states moved by 0.06 eV on average (5% of the binding), and three were lower by 0.2 to 0.9 eV. 126 reactions' tops moved by 0.15 eV (13% of their mean distance from the gas's level): 12 were lower by 0.2 to 1.3 eV, and 14 higher by 0.2 to 1.0. So the fastest rate at 250 °C moved over a hundredfold on 17 of 75 faces. Both searches share their potentials and their rules for sites, and can miss the same path.", "Outside the rates, energies are electronic ones, extrapolated to no smearing, with no zero-point, thermal or entropy terms and no spin–orbit coupling. They hold for this slab and coverage, and the slab's size wasn't varied for this case.", "These are calculated steps on ideal slabs, and no forecast of whether or where a film grows, even where the methods agree. A rule that we built on such steps called 22 of 50 published cases of selective deposition rightly (44%), where always saying “no selectivity” gets 25."], "on_the_full_layer": {"the_layer_alone": {"room_above_the_roomiest_site_Å": 2.0, "work_function_eV": 3.89, "dipole_e_Å": 0.85}, "binding": {"doubts": ["Some of these results are doubtful; see the notes after them."], "value": {"quantity": "adsorption energy of the whole precursor, which is negative where it binds", "eV": {"r²SCAN+rVV10": -1.77, "optB88-vdW": -1.7, "rev-vdW-DF2": -1.46}, "agreement": "The slab's 3 methods with dispersion agree on the sign, and span 0.31 eV, or 18% of r²SCAN+rVV10's value."}, "held_by": "bonding of its Hf to an inhibitor's O and bonding of its Cl to the face's Cu", "shortest_distances_Å": {"its Cl to the face's Cu": 2.34, "its Hf to an inhibitor's O": 2.12}, "height_of_its_Hf_above_the_undisturbed_layer's_highest_heavy_atom_Å": 1.7, "bader_charge_of_the_bound_molecule_e": 0.01, "notes_on_the_results": {"doubts": ["The search moved inhibitors by up to 2.6 Å across the face, and the energies include that. No barrier to those moves was calculated, so the layer may block more than this shows."]}}, "reactions": [{"sort": "scission of its Hf–Cl bond", "equation": "HfCl₄ → HfCl₃* + Cl*", "outcome": "Its products didn't keep their bonds as DFT relaxed them."}, {"sort": "an attack at the O that anchors the inhibitor, with a ligand going to the face's Cu", "equation": "[CHO₂]* + HfCl₄ → Cl* + [CHO₂]HfCl₃*", "outcome": "DFT converged a saddle, which in the learned potential leads from the whole precursor to the products. On the way in between the inhibitors, the potential found no hump that lay above both its own top of the reaction and a level 1.1 eV under the gas.", "values": [{"quantity": "energy of the saddle, from the layer and the gas apart", "eV": {"r²SCAN+rVV10": -1.71, "optB88-vdW": -1.65, "rev-vdW-DF2": -1.43}, "agreement": "The slab's 3 methods with dispersion agree on the sign, and span 0.28 eV, or 16% of r²SCAN+rVV10's value."}, {"quantity": "barrier, from the bound precursor to the saddle", "eV": {"r²SCAN+rVV10": 0.06, "optB88-vdW": 0.04, "rev-vdW-DF2": 0.03}, "agreement": "The slab's 3 methods with dispersion span 0.03 eV, about a value near zero."}, {"quantity": "reaction energy with all the products on the surface, from the layer and the gas apart", "eV": {"r²SCAN+rVV10": -2.23, "optB88-vdW": -2.09, "rev-vdW-DF2": -1.89}, "agreement": "The slab's 3 methods with dispersion agree on the sign, and span 0.34 eV, or 15% of r²SCAN+rVV10's value."}], "states": [{"state": "the reaction's top", "energy_eV": -1.71, "lengths_Å": {"Hf149–O139": 3.58, "Hf149–Cl150": 3.15, "Cl150–Cu98": 3.04}, "height_of_its_Hf_above_the_undisturbed_layer's_highest_heavy_atom_Å": 1.8, "bonded_neighbours_Å": {"Cu98": "9 Cu at 2.46 to 2.55", "O139": "C138 1.25, Cu97 1.96", "Hf149": "O119 2.08, O135 2.14, Cl151 2.33, Cl153 2.35, Cl152 2.38, Cl150 3.15", "Cl150": "Cu93 2.28, Cu94 2.50, Hf149 3.15"}, "bader_charges_e": {"Cu98": 0.16, "O139": -1.21, "Hf149": 2.57, "Cl150": -0.58}, "work_function_eV": 5.09, "dipole_e_Å": -0.13}, {"state": "the products on the surface", "energy_eV": -2.23, "lengths_Å": {"Hf149–O139": 2.17, "Hf149–Cl150": 4.19, "Cl150–Cu98": 2.38}, "height_of_its_Hf_above_the_undisturbed_layer's_highest_heavy_atom_Å": 2.1, "bonded_neighbours_Å": {"Cu98": "Cl150 2.38, 9 Cu at 2.46 to 2.55", "O139": "C138 1.25, Hf149 2.17", "Hf149": "O135 2.11, O139 2.17, O119 2.18, Cl151 2.37, Cl152 2.37, Cl153 2.38", "Cl150": "Cu94 2.27, Cu98 2.38, Cu93 2.41"}, "bader_charges_e": {"Cu98": 0.21, "O139": -1.28, "Hf149": 2.63, "Cl150": -0.52}, "work_function_eV": 5.6, "dipole_e_Å": -0.55}], "positions_Å": {"the reaction's top": "Cu93 7.25 2.48 12.10; Cu94 9.40 3.73 12.13; Cu97 7.22 0.00 12.13; Cu98 9.44 1.23 12.08; O119 5.83 4.39 15.74; O135 4.88 1.96 14.79; C138 8.44 -0.14 14.61; O139 7.34 0.12 14.09; Hf149 6.08 2.46 16.48; Cl150 8.11 3.02 14.14; Cl151 4.36 2.93 17.98; Cl152 6.14 0.15 17.04; Cl153 8.10 3.02 17.55"}}], "rates": {"celsius": [150, 250, 350], "gas_pressure_Pa": 10, "log10_collisions_with_a_site_per_second": [4.2, 4.1, 4.1], "the_whole_molecule": {"vibrations": "estimated", "entropy_of_adsorption_J_per_mol_K_at_250_C_and_1_bar": -171, "desorption": {"log10_prefactor_per_second_at_250_C": 16.8, "arrhenius_activation_energy_eV_at_250_C": {"r²SCAN+rVV10": 1.71, "rev-vdW-DF2": 1.4, "optB88-vdW": 1.63}, "log10_rate_constant_per_second": {"r²SCAN+rVV10": [-3.5, 0.4, 3.0], "rev-vdW-DF2": [0.2, 3.4, 5.5], "optB88-vdW": [-2.6, 1.1, 3.6], "spread": [3.7, 3.0, 2.5]}}, "log10_share_of_sites_taken_if_it_did_not_react": {"r²SCAN+rVV10": [0.0, 0.0, 0.0], "rev-vdW-DF2": [0.0, -0.1, -1.5], "optB88-vdW": [0.0, 0.0, -0.1], "spread": [0.0, 0.1, 1.5]}}, "reactions": [{"equation": "[CHO₂]* + HfCl₄ → Cl* + [CHO₂]HfCl₃*, where the inhibitor's group is in square brackets", "note": "By r²SCAN+rVV10 at 350 °C its product mostly falls back, so its rate rests on the assumed further step, and would be higher if that is quicker.", "vibrations": "estimated", "over_its_transition_state_from_the_bound_molecule": {"log10_prefactor_per_second_at_250_C": 13.1, "arrhenius_activation_energy_eV_at_250_C": {"r²SCAN+rVV10": 0.11, "rev-vdW-DF2": 0.07, "optB88-vdW": 0.09}, "log10_rate_constant_per_second": {"r²SCAN+rVV10": [11.8, 12.1, 12.3], "rev-vdW-DF2": [12.2, 12.4, 12.5], "optB88-vdW": [12.1, 12.3, 12.4], "spread": [0.4, 0.3, 0.2]}}, "log10_reverse_rate_constant_per_second": {"r²SCAN+rVV10": [6.3, 7.6, 8.5], "rev-vdW-DF2": [7.0, 8.2, 9.0], "optB88-vdW": [7.3, 8.4, 9.2], "spread": [1.0, 0.8, 0.7]}, "log10_rate_of_first_reaching_its_product_per_site_per_second": {"r²SCAN+rVV10": [4.2, 4.1, 4.1], "rev-vdW-DF2": [4.2, 4.1, 4.1], "optB88-vdW": [4.2, 4.1, 4.1], "spread": [0.0, 0.0, 0.0]}, "log10_rate_per_site_per_second": {"r²SCAN+rVV10": [4.1, 4.0, 3.6], "rev-vdW-DF2": [4.1, 3.8, 2.0], "optB88-vdW": [4.1, 3.6, 3.0], "spread": [0.0, 0.4, 1.6]}}]}}, "on_the_layer_with_one_molecule_missing": {"the_layer_alone": {"room_above_the_roomiest_site_Å": 3.0, "work_function_eV": 3.98, "dipole_e_Å": 0.77}, "binding": {"value": {"quantity": "adsorption energy of the whole precursor, which is negative where it binds", "eV": {"r²SCAN+rVV10": -2.21, "optB88-vdW": -2.09, "rev-vdW-DF2": -1.85}, "agreement": "The slab's 3 methods with dispersion agree on the sign, and span 0.36 eV, or 16% of r²SCAN+rVV10's value."}, "held_by": "bonding of its Hf to an inhibitor's O and bonding of its Cl to the face's Cu", "shortest_distances_Å": {"its Cl to the face's Cu": 2.37, "its Hf to an inhibitor's O": 2.12}, "height_of_its_Hf_above_the_undisturbed_layer's_highest_heavy_atom_Å": 1.3, "bader_charge_of_the_bound_molecule_e": 0.01}, "reactions": [{"sort": "scission of its Hf–Cl bond", "equation": "HfCl₄ → HfCl₃* + Cl*", "outcome": "Its products didn't keep their bonds as DFT relaxed them."}], "not_searched": ["No further reaction was searched, since in the learned potential the precursor reacts freely with the face itself."], "rates": {"celsius": [150, 250, 350], "gas_pressure_Pa": 10, "log10_collisions_with_a_site_per_second": [4.2, 4.1, 4.1], "the_whole_molecule": {"vibrations": "estimated", "entropy_of_adsorption_J_per_mol_K_at_250_C_and_1_bar": -171, "desorption": {"log10_prefactor_per_second_at_250_C": 16.8, "arrhenius_activation_energy_eV_at_250_C": {"r²SCAN+rVV10": 2.15, "rev-vdW-DF2": 1.79, "optB88-vdW": 2.02}, "log10_rate_constant_per_second": {"r²SCAN+rVV10": [-8.7, -3.8, -0.5], "rev-vdW-DF2": [-4.5, -0.4, 2.4], "optB88-vdW": [-7.3, -2.7, 0.5], "spread": [4.2, 3.4, 2.9]}}, "log10_share_of_sites_taken_if_it_did_not_react": {"r²SCAN+rVV10": [0.0, 0.0, 0.0], "rev-vdW-DF2": [0.0, 0.0, 0.0], "optB88-vdW": [0.0, 0.0, 0.0], "spread": [0.0, 0.0, 0.0]}}}, "notes_on_the_results": {"doubts": ["No reaction with lasting products was found, which doesn't show that there is none."]}}, "run_times": ["annealing of the layer with the learned potential PET-MAD and D3(BJ), 2 runs (144 to 148 atoms): 318 to 647 s each on 16 vCPUs (AMD EPYC).", "search for the precursor's poses on the layer with the learned potential PET-MAD and D3(BJ), 2 runs (149 to 153 atoms): 771 to 836 s each on 16 vCPUs (AMD EPYC).", "search for the precursor's reaction in the layer with the learned potential PET-MAD and D3(BJ), 3 runs (149 to 153 atoms): 2,097 to 3,528 s each on 16 vCPUs (AMD EPYC, Intel Xeon).", "r²SCAN+rVV10 relaxation of a molecule in the DFT code, with the learned potential PET-MAD choosing the steps (5 atoms): 19 s on 8 vCPUs (AMD EPYC).", "r²SCAN+rVV10 single point of a molecule in the DFT code, with a search for lower electronic states (5 atoms): 35 s on 8 vCPUs (AMD EPYC).", "r²SCAN+rVV10 relaxation, with the learned potential PET-MAD choosing the steps, 13 runs (144 to 153 atoms): 166 to 1,181 s each on 16 vCPUs (AMD EPYC, Intel Xeon).", "anneals by molecular dynamics, and relaxations with a learned potential, and not DFT, 8 runs (149 to 153 atoms): 67 to 232 s each on one shared H100.", "r²SCAN+rVV10 single point, with a search for lower electronic states, 10 runs (144 to 153 atoms): 830 to 3,026 s each on 16 vCPUs (AMD EPYC, Intel Xeon).", "r²SCAN+rVV10 search for a saddle in the DFT code, with the learned potential PET-MAD choosing the steps, 3 runs (153 atoms): 607 to 3,023 s each on 16 vCPUs (AMD EPYC, Intel Xeon).", "rev-vdW-DF2 single point, with a search for lower electronic states, 9 runs (144 to 153 atoms): 773 to 2,485 s each on 16 vCPUs (AMD EPYC, Intel Xeon).", "optB88-vdW single point, with a search for lower electronic states, 10 runs (144 to 153 atoms): 638 to 3,406 s each on 16 vCPUs (AMD EPYC, Intel Xeon).", "rev-vdW-DF2 single point of a molecule in the DFT code, with a search for lower electronic states (5 atoms): 25 s on 8 vCPUs (AMD EPYC).", "optB88-vdW single point of a molecule in the DFT code, with a search for lower electronic states (5 atoms): 25 s on 8 vCPUs (AMD EPYC).", "a run of the DFT code that needed more memory (153 atoms): 1,004 s on 16 vCPUs (AMD EPYC).", "rev-vdW-DF2 single point, with a search for lower electronic states (153 atoms): 1,275 s on 32 vCPUs (Intel Xeon).", "r²SCAN+rVV10 held relaxation, with the learned potential PET-MAD choosing the steps, 2 runs (149 atoms): 212 to 260 s each on 16 vCPUs (AMD EPYC, Intel Xeon)."]}